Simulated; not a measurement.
{"formula": "SrAgSb", "space_group": "P-62m", "property": "optical response and colour of a metal", "method": {"name": "r²SCAN+rVV10", "program": "dft", "known_error": "In our tests on 21 metals, its reflectance near 633 nm missed the measured one by 4 percentage points in the median, but by 19 to 28 in copper, TiN and AuAl₂, and in an earlier test by 38 in VN."}, "notes": ["The spectrum is that of independent particles, without local fields or spin–orbit coupling. The free electrons' damping isn't calculated, but taken as 0.1 eV. The transitions between bands are smeared by 0.1 eV, and their lifetimes, which would smooth peaks and dips, are left out.", "A reflectance is a flat surface's at normal incidence, and the colour is that of its mirror reflection in daylight. They and ε are means over polarisations. The film is free-standing and has that mean ε, and the sunlight is AM1.5G. The sphere is far smaller than the wavelength, and a value for a range is a mean over photon energy.", "r²SCAN+rVV10 puts the filled d bands of Ag too high, so any transitions from them begin too low, in a true metal by some tenths of an eV.", "The remaining notes are on the crystal's structure and ground state.", "The ground state's two gaps alone don't show whether spin–orbit coupling has inverted the bands."], "caution": "Some of these results are doubtful; see the notes after them.", "structure": {"cell": {"a": 7.698, "c": 4.714}, "sites": [["Sr", "3f", 0.4228, 0, 0], ["Ag", "3g", 0.7582, 0, 0.5], ["Sb", "1a", 0, 0, 0], ["Sb", "2d", "1/3", "2/3", 0.5]], "relaxed_in": "r²SCAN+rVV10", "starting_structure": "a calculated one from the Open Quantum Materials Database"}, "values": {"unscreened_plasma_energy_of_free_electrons_eV": null, "polarisation_of_plasmon_and_onset": "none, as they are those of the mean ε", "lowest_plasmon_eV": null, "interband_onset_eV": null, "reflectance_percent": {"450 nm": 49, "550 nm": 48, "633 nm": 41, "650 nm": 41}, "permittivity_at_633_nm": {"ε1": 18, "ε2": 9.4}, "interband_ε2": {"0.5 eV": 1.8, "0.75 eV": 1.9, "1 eV": 2.0, "1.25 eV": 2.7, "1.5 eV": 6.9, "2 eV": 9.7, "3 eV": 17, "5 eV": 5.5}, "colour_CIELAB": {"L*": 74, "a*": -5, "b*": -2, "C*": 5}, "sunlight_absorbed_by_an_opaque_piece_percent": 57, "daylight_through_a_10_nm_film_percent": 23, "width_of_hyperbolic_range_eV": 0.0, "absorption_of_a_small_sphere_in_water_um2_per_um3": {"400 to 700 nm": 8.9, "700 to 1350 nm": 1.4}, "mean_interband_ε2_from_800_to_2500_nm": 2.8}, "ground_state": {"method": "r²SCAN+rVV10", "program": "dft", "energy_above_hull_meV_per_atom": 57, "magnetic_order": "none"}, "notes_on_the_results": {"notes": ["In this method it is a semimetal, whose few free carriers depend on how the Fermi level is smeared. Their plasma energy comes out about 0.2 eV, which is too rough to count as a value, and the plasmon gets none either.", "Up to 8 eV, the mean ε₂ of the transitions between bands has a local peak of 22 at 2.4 eV. It is already over 1 at 0.3 eV, the lowest energy that is looked at, so no onset is given.", "At 633 nm, depending on the polarisation, it reflects 44% across c and 35% along c, a contrast of 9 points.", "The absorption of a small sphere of it in water has no strong, clear peak between 0.5 and 5 eV, but rises to 98 μm² per μm³ by 5 eV. The sphere's plasmon needs ε₁ near −3.5 and a small ε₂.", "From 3.60 eV to 3.83 eV, ε₁ is negative for one polarisation and positive for another, and that is the widest of several such stretches. But to count as hyperbolic it has to be larger in size than ε₂ in both, and no such range is 0.05 eV wide. Within that stretch it comes nearest at 3.68 eV, where ε is −3.7 + 16i across c and 2.2 + 11i along c.", "The remaining notes are on the crystal's structure and ground state.", "The crystal lies 57 meV per atom above another structure of this formula, one built by analogy with a form of CaAgSb, in space group P6_3/mmc.", "The ground state's bands, in r²SCAN+rVV10, touch or overlap only slightly, and that functional can close a real gap."]}, "run_times": {"this_property": ["r²SCAN+rVV10 single point with independent-particle optics (9 atoms, 200 k-points, 148 bands, k·p interpolation between the k-points): 98 s on 4 vCPUs (Intel Xeon)."]}}